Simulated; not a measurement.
{"formula": "Mg2TeSe", "space_group": "P4/mmm", "property": "band gap under pressure", "method": {"name": "r²SCAN, from cells of slightly less and more volume with the shape and atoms relaxed, at 0 K", "program": "dft", "known_error": "In our tests of r²SCAN on nine mostly stiff crystals without moments, the gap's dE/d ln V was on average 1.0 eV from the measured one and its dE/dP 7 meV per GPa, though a soft crystal's error per GPa can be many times that."}, "notes": ["The slopes leave out spin–orbit coupling, which can change them.", "The remaining notes are on the crystal's structure and ground state.", "The gap in r²SCAN is typically 20 to 30% too narrow, by our tests.", "With spin–orbit coupling a gap in r²SCAN is usually too narrow, so it needn't be nearer the real one than the gap without."], "caution": "Some of these results are doubtful; see the notes after them.", "values": {"gap_slope_with_pressure_meV_per_GPa": 15.2, "gap_slope_with_log_volume_eV": -0.86, "least_direct_gap_slope_with_log_volume_eV": -1.14, "hydrostatic_bulk_modulus_GPa": 56.7}, "structure": {"cell": {"a": 4.057, "c": 5.717}, "sites": [["Mg", "1a", 0, 0, 0], ["Mg", "1d", 0.5, 0.5, 0.5], ["Te", "1b", 0, 0, 0.5], ["Se", "1c", 0.5, 0.5, 0]], "relaxed_in": "r²SCAN", "starting_structure": "a calculated one from the Alexandria database"}, "ground_state": {"method": "r²SCAN", "program": "dft", "energy_above_hull_meV_per_atom": 99, "band_gap_eV": 1.31, "band_gap_with_spin_orbit_eV": 1.09, "magnetic_order": "none"}, "notes_on_the_results": {"notes": ["With 2% less and more volume (steps of 0.02 in ln V), and the shape and atoms relaxed, the pressure changes by +1.18 and −1.09 GPa, which is a bulk modulus of 56.7 GPa. Each 1% of volume changes a by 0.34% and c by 0.33%.", "The r²SCAN gap changes by +17 meV when squeezed and by −17 meV when stretched, so dE/d ln V is −0.86 eV and dE/dP is 15.2 meV per GPa.", "The least direct gap changes by +23 meV when squeezed and by −23 meV when stretched, so its dE/d ln V is −1.14 eV and its dE/dP is 20.2 meV per GPa.", "A slope of under 1 eV in the volume is within the method's error, so even its sign is unsure.", "The remaining notes are on the crystal's structure and ground state.", "Another structure of this formula, one from Alexandria in space group I-42d, lies 84 meV per atom below the crystal."]}, "run_times": {"this_property": ["r²SCAN relaxation in a fixed cell, 5 runs (4 atoms, 392 k-points, 1 step): 7 to 8 s each on 4 vCPUs (Intel Xeon), summing to 36 s.", "r²SCAN single point with band energies, 3 runs (4 atoms, 96 k-points, bands at 64 k-points): 5 s each on 4 vCPUs (Intel Xeon), summing to 15 s.", "Together these used 3.4 vCPU-minutes."]}}